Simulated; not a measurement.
{"formula": "Hg3BeSe4", "space_group": "I-42m", "property": "Seebeck coefficient against doping and temperature", "of": {"carriers": "holes"}, "method": {"name": "Boltzmann equation at a constant relaxation time, on HSE06's bands with spin–orbit coupling, as our own script fitted them to its levels and r²SCAN's", "program": "The DFT code and BoltzTraP2 26.3.1", "known_error": "In our tests on 16 doped crystals with gaps under 1 eV in r²SCAN, it missed 66 measured coefficients by 20 μV/K in the median, and nine in ten by under 70."}, "notes": ["BoltzTraP2 interpolated the bands from 119 k-points that symmetry leaves distinct, and misses further points near the edges by about 2 meV.", "Each mass is that of one parabolic band with as many holes and the same conductivity or Seebeck coefficient. Those are of the holes alone, and count the undoped crystal's own among them.", "The values without an axis are for grains of all orientations side by side.", "While one sign of carrier conducts, the coefficient depends on how the relaxation time changes with energy, and not on its length. The second set of values has scattering in proportion to the density of states, which in doped crystals missed measurements by more, nearly always falling short, and sometimes had the wrong sign.", "Doping only moves the Fermi level in the static crystal's bands, which is crude at 10²¹ per cm³. Phonon drag and polarons are left out, and whether the crystal can be so doped or so heated isn't calculated."], "caution": "Some of these results are doubtful; see the notes after them.", "structure": {"cell": {"a": 5.894, "c": 11.666}, "sites": [["Hg", "2a", 0, 0, 0], ["Hg", "4d", 0, 0.5, 0.25], ["Be", "2b", 0, 0, 0.5], ["Se", "8i", 0.2191, 0.2191, 0.3886]], "relaxed_in": "r²SCAN+rVV10", "starting_structure": "a calculated one from the Alexandria database"}, "values": {"net_doping_per_cm3": [1e+18, 1e+19, 1e+20, 1e+21], "seebeck_coefficient_microvolt_per_K": {"300 K": [429, 254, 126, 46], "600 K": [584, 390, 216, 91], "900 K": [379, 464, 280, 128]}, "seebeck_coefficient_with_scattering_by_density_of_states_microvolt_per_K": {"300 K": [284, 115, 54, 14], "600 K": [420, 253, 112, 30], "900 K": [-435, 231, 167, 50]}, "seebeck_coefficient_by_axis_microvolt_per_K": {"a": {"300 K": [416, 243, 124, 45], "600 K": [578, 385, 213, 90], "900 K": [360, 460, 277, 127]}, "c": {"300 K": [464, 278, 128, 48], "600 K": [596, 401, 221, 93], "900 K": [419, 472, 285, 130]}}, "conductivity_over_relaxation_time_1e18_per_ohm_m_s": {"300 K": [0.049, 0.44, 3.7, 32], "600 K": [0.038, 0.37, 3.5, 31], "900 K": [0.045, 0.34, 3.3, 29]}, "conductivity_over_relaxation_time_by_axis_1e18_per_ohm_m_s": {"a": {"300 K": [0.053, 0.46, 3.6, 30], "600 K": [0.038, 0.37, 3.4, 29], "900 K": [0.045, 0.33, 3.2, 28]}, "c": {"300 K": [0.04, 0.4, 3.7, 34], "600 K": [0.037, 0.37, 3.6, 33], "900 K": [0.045, 0.35, 3.4, 31]}}, "undoped_seebeck_coefficient_microvolt_per_K": {"600 K": -480, "900 K": -317}, "undoped_seebeck_coefficient_with_scattering_by_density_of_states_microvolt_per_K": {"600 K": -593, "900 K": -384}, "undoped_seebeck_coefficient_by_axis_microvolt_per_K": {"a": {"600 K": -490, "900 K": -326}, "c": {"600 K": -459, "900 K": -296}}, "undoped_conductivity_over_relaxation_time_1e18_per_ohm_m_s": {"600 K": 0.003, "900 K": 0.059}, "undoped_conductivity_over_relaxation_time_by_axis_1e18_per_ohm_m_s": {"a": {"600 K": 0.0032, "900 K": 0.062}, "c": {"600 K": 0.0026, "900 K": 0.053}}, "undoped_carriers_of_each_sign_per_cm3": {"600 K": 8700000000000000.0, "900 K": 2e+17}, "fermi_level_below_the_valence_band_top_eV": {"300 K": [-0.05, 0.01, 0.1, 0.32], "600 K": [-0.19, -0.07, 0.07, 0.3], "900 K": [-0.36, -0.18, 0.01, 0.27]}, "conductivity_mass_in_electron_masses": {"300 K": [0.58, 0.64, 0.77, 0.89], "600 K": [0.75, 0.76, 0.81, 0.92], "900 K": [0.84, 0.84, 0.86, 0.99]}, "seebeck_mass_in_electron_masses": {"300 K": [0.61, 0.7, 1.0, 1.6], "600 K": [1.0, 1.0, 1.2, 1.6], "900 K": [1.3, 1.3, 1.3, 1.6]}, "highest_power_factor_over_relaxation_time_1e10_W_per_m_K2_s": {"300 K": 6.8, "600 K": 25, "900 K": 47}, "doping_at_that_power_factor_per_cm3": {"300 K": 7e+20, "600 K": 1e+21, "900 K": 1e+21}, "seebeck_coefficient_at_that_power_factor_microvolt_per_K": {"300 K": 53, "600 K": 91, "900 K": 128}, "with_a_coefficient_of_at_least_100_microvolt_per_K": {"highest_power_factor_over_relaxation_time_1e10_W_per_m_K2_s": {"300 K": 6.3, "600 K": 25}, "doping_at_that_power_factor_per_cm3": {"300 K": 2e+20, "600 K": 8e+20}, "seebeck_coefficient_at_that_power_factor_microvolt_per_K": {"300 K": 100, "600 K": 100}}, "gap_of_these_bands_eV": 0.71}, "ground_state": {"method": "r²SCAN+rVV10", "program": "dft", "energy_above_hull_meV_per_atom": 38, "magnetic_order": "none"}, "notes_on_the_results": {"notes": ["The bands are r²SCAN's, corrected by a fit to HSE06's own levels at 36 k-points. Near the edges the fit misses a point that is left out of it by about 4 meV, on average.", "The bands have a gap of 0.71 eV, against a gap of 0.24 eV in r²SCAN with spin–orbit coupling. HSE06 was made self-consistent on a thin k-mesh, which can widen a narrow gap by about 0.05 eV.", "Within 0.3 eV of their top, the valence bands have maxima at Γ (one valley) and at Γ (one valley, 0.08 eV lower).", "The undoped crystal's own electrons and holes change the coefficient by 10 μV/K or more up to 10¹⁸ per cm³ at 900 K, and the second set's often at heavier doping and lower temperature too. Those values hang on the gap, and on giving electrons and holes the same relaxation time.", "The undoped values hang on the gap, and the coefficient above all on the assumption that electrons and holes have the same relaxation time. At 600 K they hold only for a perfect crystal, since a real one's defects can outnumber so few carriers. At 300 K the gap is too wide for the sums to give them.", "The highest power factor is sought among the dopings of 10¹⁷ to 10²¹ per cm³ that give the coefficient the carriers' own sign, and leave the Fermi level within 0.5 eV of the gap. At 600 and 900 K it is still rising at one of those limits. At 300 and 600 K its coefficient is under 100 μV/K in size, so the carriers' own conduction of heat would leave a poor thermoelectric.", "The remaining notes are on the crystal's structure and ground state.", "In r²SCAN+rVV10, a gap as narrow as this crystal's is often half the real one, or less."]}, "run_times": {"this_property": ["r²SCAN single point, 2 runs (8 atoms): 8 s (200 k-points) and 11 s (75 k-points) on 4 vCPUs.", "r²SCAN single point with band energies, 3 runs (8 atoms, 147 k-points): from 15 s to 18 s (both of those: bands at 3 k-points) on 4 vCPUs (Intel Xeon), summing to 49 s.", "r²SCAN+SOC single point with band energies, 5 runs (8 atoms, 5×5×5 k-mesh): from 13 s (bands at 5 k-points) to 34 s (bands at 77 k-points) on 16 vCPUs, summing to 1.8 min.", "r²SCAN+SOC single point with band energies (8 atoms, 5×5×5 k-mesh, bands at 4 k-points): 36 s on 4 vCPUs (AMD EPYC).", "Gaussian-process model of a hybrid's correction to the bands, 3 runs: 1 to 2 s each on 4 vCPUs (AMD EPYC), summing to 4 s.", "HSE06+SOC single point with band energies, 2 runs (8 atoms, 16 k-points, light settings): 2.7 min (bands at 13 k-points) and 4.0 min (bands at 18 k-points) on 16 vCPUs (AMD EPYC).", "BoltzTraP2, band interpolation and Boltzmann transport (8 atoms, 8 bands, 119 irreducible k-points): 7 s on 4 vCPUs (AMD EPYC).", "BoltzTraP2, band interpolation and search for valleys (8 atoms, 8 bands, 119 irreducible k-points): 8 s on 4 vCPUs (AMD EPYC).", "Together these used 2.4 vCPU-hours."]}}